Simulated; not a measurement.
{"title": "A matched pair for the selective deposition of Mo: MoCl₅, with SiMe₃(NMe₂) as the inhibitor, on Mo(110) and on La₂O₃", "precursor": "MoCl₅ [molybdenum pentachloride]", "inhibitor": "SiMe₃(NMe₂) [(dimethylamino)trimethylsilane]", "co-reactant": "H₂ [hydrogen]", "series": ["Selective deposition: MoCl₅ [molybdenum pentachloride], after SiMe₃(NMe₂) [(dimethylamino)trimethylsilane], on two surfaces. The first is bare Mo(110), and the second is each member in turn"], "method": "Plane-wave PAW DFT, on periodic slabs. Learned potentials quenched any glass and proposed the poses and paths, and r²SCAN+rVV10 refined the lowest, so it gives the structures, bond lengths and charges. The other functionals' energies are single points on those structures, with hybrids only where the slab has a gap. A lower pose or path may exist, and only a few sorts of first reaction were searched. On a layer those were up to three sorts at what is left of the surface, and one attack on the inhibitor.", "known_errors": "Such calculations failed our test of whether they predict a measured selectivity. A kinetic rule, which we fixed beforehand, turned their energies into a call of growth on one surface, on the other, or with no selectivity. It was right for 22 of 50 published cases (44%), where always saying “no selectivity” is right for 25. Of the 25 selective cases it got 6 and had 3 backwards, and it called 9 of the other 25 selective. Where all the functionals agreed it was right for 19 of 38. On 24 further cases it got 11, as does that same guess. This tests the slabs, the energies and that rule together, and says nothing of any one energy's accuracy. The simpler comparisons of rates that are given here weren't tested themselves, and neither they nor the methods' agreement should be read as a forecast of whether or where a film grows. Each surface is one small, ideal patch, which is taken to stay as it is. A rate is that of the most reactive site that was found, however scarce, so a face with few such sites can seem as reactive as one with many. Steps, grain boundaries, dirt, later reactions, the precursor's decomposition in the gas and the growth of nuclei are left out, so a ratio of first steps' rates isn't a film's selectivity. This method's transition states missed our check against measurements: r²SCAN+rVV10 put 18 of 19, mostly of small molecules on silicon and metals, lower against the gas than experiments do, and was off by 0.38 eV on average (76% of their mean size, or 3.7 decades in a rate at 250 °C), and rev-vdW-DF2 by 0.30 eV (59%). A second check judged r²SCAN+rVV10's mean errors by pass marks that we fixed beforehand. Its measurements are mostly of small molecules, and its desorptions mostly of weakly bound ones, near 200 K. The 55 free-energy barriers to desorption from metals were 22% off, mostly too high, which passes, but is no better than guessing one value for all (rev-vdW-DF2 was 30% off, mostly too low, and misses). Without Au and Ag r²SCAN+rVV10's error is 32%, which would miss. The 31 on bare oxides and graphite were 18% off, which passes (rev-vdW-DF2 was 29% off, and misses). The 20 prefactors of desorption were 1.5 decades off, mostly too high, which only just passes, but is no better than guessing one value for all. The 16 free-energy barriers to a first reaction on metals were 26% off, mostly too low, which misses (rev-vdW-DF2 was 26% off, mostly too low, and misses). The 14 free-energy barriers to a layer's decomposition on metals were 51% off, mostly too high, which misses, and is no better than guessing one value for all (rev-vdW-DF2 was 50% off, and misses). The worst was four times too high, in a perfect layer that left its fragments no free site, and 3 more layers gave no value. The 10 chances that a precursor reacts at a collision were 4.2 decades off, too high in 8, which misses, and is no better than guessing one value for all (rev-vdW-DF2 was 4.0 decades off, too high in 8, and misses). About half of those references are our estimates from the dose that saturates a face, whereas the calculation is for its best site. The 12 chances that H₂ or CH₄ reacts at a collision with a metal were 1.6 decades off, too high in 12, which passes (rev-vdW-DF2 was 1.0 decades off, too high in 10, and passes). The 43 full layers' densities were 27% off, which misses. On metals the outcome was right for 42 of 43 molecules that react on heating, and 18 of 27 that leave whole, which misses. Another 5 of its slowest cases hadn't ended. No rate was checked for a precursor of Mo, Ru or Hf, on a native oxide, or for any precursor on a layer. The La₂O₃ slab isn't in its lowest form. The values here count from the slab as it was prepared, unless they say otherwise. We didn't test whether a state has taken a lower form.", "definitions": "Energies are electronic ones, in eV, with no zero-point term. A binding energy, a top and a reaction energy count from the surface and the molecule apart, and are negative where they lie lower. A reaction's top is its highest saddle, or what stands in for one, and its products may lie higher still. Its barrier is that top above the whole molecule's bound state, as it's given. No barrier was searched between that state and the gas or a path's start, so the desorption barrier is taken as the binding's size. A reaction's values are those of the site where its path was followed, and its product may lie lower at another. A table of the fastest reaction's rates takes each method's own fastest at each temperature. But on a layer each reaction's way in from the gas was followed too, and gives the top where it's the harder step. A layer's loss counts from the intact layer, with any co-reactant apart. It's that of one of the better-held molecules, so a weaker one may go sooner, and the last ones later. A method that has no value for it is given r²SCAN+rVV10's in the fates. Those and the uptakes are a freshly dosed layer's, before any co-reactant. A star marks what is bound to the surface, and ·H a molecule or ligand that has taken up a hydrogen.", "rates": {"about": "Rates are by transition-state theory, from each named method's energies on r²SCAN+rVV10's structures, with a value for each temperature. The spread is the range of the methods' logarithms. rev-vdW-DF2 and optB88-vdW are close kin, so their agreement shows little. Gases are ideal, with their translation, rigid rotation, symmetry number and spin. Calculated vibrations are r²SCAN+rVV10's harmonic ones, of the whole molecule and of the surface's light atoms that it engages. A small imaginary one counts as real, and any under 50 cm⁻¹ is raised to that. Vibrations from the clean face are r²SCAN+rVV10's harmonic ones for the same sort of state without the inhibitor, so they leave out any entropy that crowding takes. Estimated vibrations come from a rule of ours, which turns a gas's rigid motions into soft vibrations and is fitted to calculated ones, so their prefactors are only typical ones. On 919 calculated states, most of them outside that fit, it misses the free energy's thermal part by 12% on average (about 13-fold in a rate at 280 °C), and by far more with bulky ligands, so it's shifted to match a like calculated state where there is one. Every site is taken to cover 0.2 nm², to match the calculated one, to ignore its neighbours and to trap each molecule that strikes it while it's empty. Desorption follows from that by detailed balance. “At once” marks a constant over kT/h, about 10¹³ s⁻¹, where this theory fails and no spread is given. A reaction's rate is how fast an unreacted site is converted for good, if that were its only reaction. A product can fall back until its by-product leaves, or until a further step uses it up, which is assumed to take a second. Only the time that a site spends unreacted is counted, so a rate can exceed that step's. A reaction with no barrier, whose product lies below the bound molecule, is taken straight from the gas, with no wait as that molecule, so its rate is an upper limit. A layer's group that leaves as a molecule counts as lost only once it's in the gas. An H atom that splits off an arriving molecule on a metal is assumed not to return. The rate includes the wait for a molecule, so it can't exceed the collisions, and methods that all reach that limit may still differ on the barrier. Tunnelling, other conformers and a weakly bound molecule's free gliding are left out, so the spread isn't the whole error. These are single steps on an ideal face, and not rates of growth.", "celsius": [250, 400, 550], "pressures_Pa": {"precursor": 10, "inhibitor": 100, "co-reactant": 100}}, "surfaces": {"Mo(110)": {"is": "bare Mo(110)", "work_function_eV": {"r²SCAN+rVV10": 4.74}}, "La₂O₃": {"is": "hydroxylated hexagonal La₂O₃(0001), with 10.0 OH per nm²", "note": "The ending has many forms. This is the lowest that a search found in this cell, and an adsorbate may bring about a lower one.", "slab's_band_edges_from_the_vacuum_eV": {"r²SCAN+rVV10": {"highest_filled": -4.61, "lowest_empty": -0.85}, "HSE06-D3(BJ)": {"highest_filled": -5.22, "lowest_empty": -0.83}}}}, "precursor_on_the_clean_surfaces": {"Mo(110)": {"cell": "1.12 nm², 64 atoms before the gas, 3×3 k-points and 510 eV", "doubts": ["Some of these results are doubtful; see the notes after them."], "whole_molecule": {"held_by": "4 bonds between its Mo and the face's Mo and 8 bonds between its Cl and the face's Mo", "shortest_distances_Å": {"its Mo to the face's Mo": 2.58, "its Cl to the face's Mo": 2.41}, "its_most_stretched_bond": "Mo–Cl, by 16%", "bader_charge_of_the_bound_molecule_e": -1.8, "binding_energy_eV": {"r²SCAN+rVV10": -6.78, "rev-vdW-DF2": -6.31, "optB88-vdW": -6.23, "spread": "0.55 eV (8%)"}, "vibrations": "calculated", "desorption": {"log10_prefactor_per_second_at_400_C": 17.4, "log10_rate_constant_per_second": {"r²SCAN+rVV10": [-46.6, -32.3, -23.3], "rev-vdW-DF2": [-42.0, -28.8, -20.4], "optB88-vdW": [-41.3, -28.2, -19.9], "spread": [5.3, 4.1, 3.4]}}}, "fastest_reaction_by_r²SCAN+rVV10_at_400_C": {"equation": "MoCl₅ → MoCl₄* + Cl*", "doubts": ["Some of these results are doubtful; see the notes after them."], "sort": "scission of its Mo–Cl bond", "bader_charge_of_the_gas's_atoms_at_its_end_e": -2.19, "reaction_energy_eV": {"r²SCAN+rVV10": -7.56, "rev-vdW-DF2": -6.98, "optB88-vdW": -6.85, "spread": "0.71 eV (9%)"}, "vibrations": "calculated", "notes_on_the_results": {"doubts": ["No barrier was found on the path to its product, so its rate is an upper limit."]}}, "notes_on_the_results": {"doubts": ["The search for poses also met a reacted state (MoCl₅ → MoCl₃* + Cl* + Cl*) at about -7.7 eV in r²SCAN+rVV10, below the bound molecule and every product on the surface that is given. No path to it is given, so the molecule may be held more firmly than these values and rates suggest."]}}}, "inhibitor_on_the_clean_surfaces": {"Mo(110)": {"cell": "1.12 nm², 64 atoms before the gas, 3×3 k-points and 510 eV", "whole_molecule": {"held_by": "1 bond between its N and the face's Mo", "shortest_distances_Å": {"its N to the face's Mo": 2.45}, "its_most_stretched_bond": "Si–N, by 5%", "bader_charge_of_the_bound_molecule_e": -0.12, "binding_energy_eV": {"r²SCAN+rVV10": -1.33, "rev-vdW-DF2": -1.1, "optB88-vdW": -1.15, "spread": "0.23 eV (17%)"}, "vibrations": "calculated", "desorption": {"log10_prefactor_per_second_at_400_C": 18.3, "log10_rate_constant_per_second": {"r²SCAN+rVV10": [6.1, 8.9, 10.6], "rev-vdW-DF2": [8.4, 10.6, 12.0], "optB88-vdW": [7.9, 10.3, 11.7], "spread": [2.3, 1.7, 1.4]}}}, "fastest_reaction_by_r²SCAN+rVV10_at_400_C": {"equation": "SiMe₃(NMe₂) → C₅H₁₄NSi* + H*, by C–H scission", "doubts": ["Some of these results are doubtful; see the notes after them."], "sort": "scission of one of its C–H bonds", "lengths_at_its_top_Å": {"C–H, parting": 1.43}, "bader_charge_of_the_gas's_atoms_at_its_end_e": -1.11, "reaction_energy_eV": {"r²SCAN+rVV10": -2.35, "rev-vdW-DF2": -2.03, "optB88-vdW": -1.97, "spread": "0.38 eV (16%)"}, "vibrations": "calculated", "log10_prefactor_per_second_at_400_C": 12.0, "notes_on_the_results": {"doubts": ["By r²SCAN+rVV10 at 400 °C its H could return within a second, so its rate holds only if that H is carried off.", "Its reaction energy is that of a lower form of the product, to which no way was calculated."]}}, "other_reactions": [{"equation": "SiMe₃(NMe₂) → SiC₄H₁₂N* + CH₃*", "doubts": ["Some of these results are doubtful; see the notes after them."], "r²SCAN+rVV10": {"reaction_energy_eV": -2.36}, "notes_on_the_results": {"doubts": ["At 400 °C its product mostly falls back.", "Its reaction energy is that of a lower form of the product, to which no way was calculated."]}}, {"equation": "SiMe₃(NMe₂) → SiMe₃* + NMe₂*", "doubts": ["Some of these results are doubtful; see the notes after them."], "r²SCAN+rVV10": {"reaction_energy_eV": -2.42}, "notes_on_the_results": {"doubts": ["No path was found.", "On its path the molecule comes near its periodic image, so the values include that contact."]}}]}, "La₂O₃": {"cell": "1.20 nm², 108 atoms before the gas, 1×1 k-points and 540 eV", "whole_molecule": {"held_by": "1 hydrogen bond between its N and the face's H", "shortest_distances_Å": {"its N to the face's H": 1.91}, "bader_charge_of_the_bound_molecule_e": 0.01, "binding_energy_eV": {"r²SCAN+rVV10": -0.79, "rev-vdW-DF2": -0.67, "optB88-vdW": -0.88, "HSE06-D3(BJ)": -0.97, "ωB97M-V": -0.79, "spread": "0.30 eV (38%)"}, "vibrations": "calculated", "desorption": {"log10_prefactor_per_second_at_400_C": 17.8, "log10_rate_constant_per_second": {"r²SCAN+rVV10": [11.5, 12.9, "at once"], "rev-vdW-DF2": [12.6, "at once", "at once"], "optB88-vdW": [10.6, 12.2, 13.2], "HSE06-D3(BJ)": [9.7, 11.6, 12.7], "ωB97M-V": [11.5, 12.9, "at once"], "spread": [2.9, null, null]}}}, "fastest_reaction_by_r²SCAN+rVV10_at_400_C": {"equation": "O–H* + SiMe₃(NMe₂) → O–SiMe₃* + HNMe₂", "sort": "exchange of its NMe₂ with the face's O–H", "lengths_at_its_top_Å": {"O–H, parting": 1.03, "H–N, forming": 1.59, "Si–O, forming": 1.78}, "reaction_energy_with_the_by_product_in_the_gas_eV": {"r²SCAN+rVV10": -1.12, "rev-vdW-DF2": -0.99, "optB88-vdW": -1.14, "HSE06-D3(BJ)": -1.31, "ωB97M-V": -1.13, "spread": "0.32 eV (29%)"}, "desorption_barrier_of_the_by_product_eV": {"r²SCAN+rVV10": 0.67, "rev-vdW-DF2": 0.62, "optB88-vdW": 0.73, "HSE06-D3(BJ)": 0.73, "ωB97M-V": 0.65, "spread": "0.11 eV (16%)"}, "vibrations": "calculated", "log10_prefactor_per_second_at_400_C": 10.7}, "other_reactions": [{"equation": "SiMe₃(NMe₂) → SiMe₃* + NMe₂*, with further changes of bonds", "r²SCAN+rVV10": {"reaction_energy_eV": -1.72}, "notes_on_the_results": {"doubts": ["Bonds other than its own changed too, and the energies include that."]}}]}}, "inhibitor_layers": {"Mo(110)": {"form": "a layer of SiC₅H₁₄N from SiMe₃(NMe₂), held by C–Mo and N–Mo bonds (SiMe₃(NMe₂) → SiC₅H₁₄N* + ½ H₂)", "molecules_in_the_cell": 3, "molecules_per_nm2": 2.0, "height_Å": 5.5, "bonds_to_the_face": {"C–Mo": {"for_each_molecule": 2.3, "mean_Å": 2.36}, "N–Mo": {"for_each_molecule": 1.0, "mean_Å": 2.44}}, "share_of_the_face_hidden_from_above": 0.82, "widest_opening_from_above_Å": 1.9, "widest_opening_with_one_missing_Å": 7.2, "energy_of_adding_the_first_eV": {"r²SCAN+rVV10": -1.64, "rev-vdW-DF2": -1.46, "optB88-vdW": -1.42, "spread": "0.22 eV (13%)"}, "loss_by_heat": {"equation": "C₅H₁₄NSi* → CH₂* + C₄H₁₂NSi*", "doubts": ["Only the scission of one of each molecule's Si–C bonds was searched. Its other bonds may part far sooner.", "Some of these results are doubtful; see the notes after them."], "reaction_energy_eV": {"r²SCAN+rVV10": -0.34, "rev-vdW-DF2": -0.27, "optB88-vdW": -0.13, "spread": "0.21 eV (62%)"}, "vibrations": "calculated and estimated", "log10_rate_of_crossing_its_top_per_molecule_per_second": {"r²SCAN+rVV10": [10.1, 10.6, 11.0], "rev-vdW-DF2": [10.3, 10.8, 11.1], "optB88-vdW": [9.4, 10.1, 10.5], "spread": [0.9, 0.7, 0.6]}, "notes_on_the_results": {"doubts": ["By r²SCAN+rVV10 at 400 °C its product mostly falls back, so its rate of crossing is an upper limit on its decomposing by this path.", "In C₅H₁₄NSi* → CH₂* + C₄H₁₂NSi* nothing was followed to the gas. Its products lie where the path ended, which may be far above their lowest places. So the molecule may decompose nearly as fast as it crosses that top."]}}, "loss_by_H₂": {"equation": "C₅H₁₄NSi* + H₂ → SiMe₃(NMe₂) + H*", "doubts": ["Some of these results are doubtful; see the notes after them."], "reaction_energy_with_the_by_product_in_the_gas_eV": {"r²SCAN+rVV10": 0.46, "rev-vdW-DF2": 0.46, "optB88-vdW": 0.58, "spread": "0.12 eV (26%)"}, "vibrations": "calculated", "notes_on_the_results": {"doubts": ["Its path passes through a minimum at -1.47 eV in r²SCAN+rVV10, and its rate includes the wait there, with another state's vibrations standing in for that minimum's.", "This is of H₂'s binding. The bound molecule has a bond far longer than in the gas (H–H, by 25%), so it's only loosely called whole.", "The layer is crowded, in that its weakest molecule gains 0.4 eV less than a lone one in r²SCAN+rVV10. Any one molecule's loss can relieve that, so a fast loss may only thin the layer."]}}}, "La₂O₃": {"form": "a layer of SiC₃H₉ from SiMe₃(NMe₂), held by Si–O bonds, in place of some of the face's H (SiMe₃(NMe₂) + H* → SiC₃H₉* + C₂H₇N)", "molecules_in_the_cell": 3, "molecules_per_nm2": 2.5, "height_Å": 3.6, "bonds_to_the_face": {"Si–O": {"for_each_molecule": 1.0, "mean_Å": 1.62}}, "share_of_the_face_hidden_from_above": 0.82, "widest_opening_from_above_Å": 1.1, "widest_opening_with_one_missing_Å": 6.1, "face's_protons_left_in_the_cell": {"O–H": 9}, "energy_of_adding_the_first_eV": {"r²SCAN+rVV10": -1.13, "rev-vdW-DF2": -1.0, "optB88-vdW": -1.15, "HSE06-D3(BJ)": -1.33, "ωB97M-V": -1.15, "spread": "0.33 eV (29%)"}, "notes_on_the_results": {"doubts": ["By r²SCAN+rVV10 this form wouldn't be taken up in 100 s at 100 Pa and then stay for a second, between 100 and 300 °C, so the layer may not form."]}}}, "precursor_on_a_full_layer": {"La₂O₃": "It wasn't calculated, since this layer isn't shown to stay at any of these temperatures, by any of the methods."}, "precursor_on_a_layer_with_one_molecule_missing": {"Mo(110)": {"note": "These take the layer as given, though r²SCAN+rVV10 doesn't show it to stay at 250 or 400 or 550 °C.", "cell": "1.54 nm², with 130 atoms in the slab and its layer, 2×2 k-points and a cutoff of 510 eV", "not_searched": ["No further reaction was searched, since in the learned potential the precursor reacts freely with the face itself."], "whole_molecule": {"held_by": "bonding of its Mo to the face's Mo and bonding of its Cl to the face's Mo", "shortest_distances_Å": {"its Cl to the face's Mo": 2.45, "its Mo to the face's Mo": 2.63}, "height_of_its_Mo_above_the_undisturbed_layer's_highest_heavy_atom_Å": -2.5, "bader_charge_of_the_bound_molecule_e": -1.97, "binding_energy_eV": {"r²SCAN+rVV10": -7.35, "rev-vdW-DF2": -6.75, "optB88-vdW": -6.74, "spread": "0.61 eV (8%)"}, "vibrations": "estimated", "desorption": {"log10_prefactor_per_second_at_400_C": 18.1, "log10_rate_constant_per_second": {"r²SCAN+rVV10": [-51.4, -35.9, -26.1], "rev-vdW-DF2": [-45.7, -31.4, -22.4], "optB88-vdW": [-45.6, -31.4, -22.4], "spread": [5.8, 4.5, 3.7]}}}, "fastest_reaction_by_r²SCAN+rVV10_at_400_C": {"equation": "MoCl₅ → MoCl₄* + Cl*", "doubts": ["Some of these results are doubtful; see the notes after them."], "sort": "scission of its Mo–Cl bond", "reaction_energy_eV": {"r²SCAN+rVV10": -7.4, "rev-vdW-DF2": -6.86, "optB88-vdW": -6.82, "spread": "0.58 eV (8%)"}, "vibrations": "from the clean face and estimated", "notes_on_the_results": {"doubts": ["No barrier was found on the path to its product, so its rate is an upper limit.", "That nothing hinders its way from the gas is the learned potential's finding alone."]}}, "other_reactions": [{"equation": "MoCl₅ → its products* (Mo–Cl parted)", "doubts": ["Some of these results are doubtful; see the notes after them."], "r²SCAN+rVV10": {"reaction_energy_eV": -7.59}, "notes_on_the_results": {"doubts": ["No barrier was found.", "That nothing hinders its way from the gas is the learned potential's finding alone."]}}]}, "La₂O₃": "It wasn't calculated, since this layer isn't shown to stay at any of these temperatures, by any of the methods."}, "comparison": {"about": "These are calculated steps on ideal slabs, and no forecast of whether or where a film grows, even where the methods agree. A rule that we built on such steps called 22 of 50 published cases of selective deposition rightly (44%), where always saying “no selectivity” gets 25. What follows comes from the same states as the rates above. The precursor's uptake is how often an empty site gains it for at least a second. Where the bound molecule stays that long, every collision is assumed to count, less any that a calculated saddle before that state turns back. Otherwise it's the collisions times the chance of its likeliest reaction that leaves its central atom there. It has a range where a product can fall back or carry that atom off, or where the whole molecule, if it ignored its neighbours, would fill most sites but leaves within a second, as the further step that uses that state up takes a second or no time. Where r²SCAN+rVV10 has a by-product leave within that second, its calculated exit is the further step, and gives no range. By our own criterion the inhibitor stays where a lone molecule takes the layer's form within 100 s at 100 Pa, and then can't return to the gas within a second. A form that loses an H to a metal, or an acidic one to a bare metallic nitride's N or a metal's adsorbed O (whose hop to the metal is assumed), stays instead unless it's over 0.2 eV uphill in free energy, with that H adsorbed or gone as H₂ at 0.1 Pa, and always where we lack the H's energy. The layer is then taken to be complete, unless heat removes one of its molecules, or takes one over the top of a scission on a metal (other than a β hydrogen's), within a second, which may only thin it, and the precursor then has no rate. Nor has it where a form that wouldn't last crosses such a top, or loses one of two fragments other than H, sooner than it returns to the gas. Otherwise, where no form stays the surface is taken to be clean, though a few molecules may still break there, and where only another form does, whose layer wasn't calculated, the precursor has no rate. A layer is full by our own cut-off on what a further molecule gains, and a missing molecule's site is as it was before the inhibitor came. Further bonds, cross-links and reactions of a molecule's leftover ligands are left out, and only a few sorts of loss were searched. A form that has given off a by-product is assumed not to return, though on a hydroxylated oxide it might, by taking a neighbouring OH's proton.", "the_inhibitor's_fate": {"Mo(110)": {"note": "These leave out a possible way of decomposing, which wasn't searched.", "r²SCAN+rVV10": ["thins or decomposes", "thins or decomposes", "thins or decomposes"], "rev-vdW-DF2": ["thins or decomposes", "thins or decomposes", "thins or decomposes"], "optB88-vdW": ["thins or decomposes", "thins or decomposes", "thins or decomposes"]}, "La₂O₃": {"r²SCAN+rVV10": ["reacts too slowly to stay", "reacts too slowly to stay", "reacts too slowly to stay"], "rev-vdW-DF2": ["reacts too slowly to stay", "reacts too slowly to stay", "reacts too slowly to stay"], "optB88-vdW": ["reacts too slowly to stay", "reacts too slowly to stay", "reacts too slowly to stay"], "HSE06-D3(BJ)": ["reacts too slowly to stay", "reacts too slowly to stay", "reacts too slowly to stay"], "ωB97M-V": ["reacts too slowly to stay", "reacts too slowly to stay", "reacts too slowly to stay"]}}, "log10_of_the_precursor's_uptake_on_Mo(110)_over_that_on_La₂O₃": {"without the inhibitor": {"r²SCAN+rVV10": [0.0, 0.0, 0.0], "rev-vdW-DF2": [0.0, 0.0, 0.0], "optB88-vdW": [0.0, 0.0, 0.0], "spread": [0.0, 0.0, 0.0]}}, "at_400_C": {"without the inhibitor": "By r²SCAN+rVV10, on Mo(110) the precursor binds by 6.8 eV and stays, and is assumed to be taken up at every collision, which is an upper limit, as any barrier on its way in is left out. On La₂O₃ the precursor binds by 4.5 eV and stays, and is assumed to be taken up at every collision, which is an upper limit, as any barrier on its way in is left out. On La₂O₃ the face has to rearrange to reach its bound state. Its calculated uptake is within tenfold on the two by all 3 methods. It's over 1 s⁻¹ on both by all 3 methods."}}, "run_times": {"about": "Measured hours of all the calculations that this pair draws on, most of which other records share. A card is a GPU.", "programs": ["dft", "dft", "PET-MAD-S 1.6.0", "simple-dftd3 1.7"], "r²SCAN+rVV10": {"core_hours": 1962.74}, "rev-vdW-DF2": {"core_hours": 127.69}, "optB88-vdW": {"core_hours": 117.71}, "HSE06-D3(BJ)": {"core_hours": 50.21, "card_hours": 0.01}, "ωB97M-V": {"core_hours": 215.67, "card_hours": 0.02}, "searches, and other runs": {"core_hours": 425.39, "card_hours": 0.21}}}